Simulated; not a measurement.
{"formula": "NaSc(BH4)4", "space_group": "Cmcm", "property": "spin–orbit splittings at the band edges", "method": {"name": "r²SCAN with spin–orbit coupling", "program": "dft", "known_error": "In our tests on 11 semiconductors with no atom heavier than tellurium, r²SCAN's split-off energies were typically 5% under the measured ones (in Carrier and Wei, arXiv:cond-mat/0403409), while its gaps are usually too narrow, and its spin splittings have had only one test against measurement (Sakano et al., arXiv:1205.3005)."}, "notes": ["The bands, and so the gap, were made self-consistent with spin–orbit coupling, with no atom moved.", "The crystal has an inversion, which with time reversal keeps every level twofold, so no band's spins are split.", "Coordinates of k are in the reciprocal axes of the conventional cell.", "The remaining notes are on the crystal's structure and ground state.", "The gap in r²SCAN is typically 20 to 30% too narrow, by our tests."], "values": {"r²SCAN_gap_without_the_coupling_eV": 5.4, "r²SCAN_gap_with_the_coupling_eV": 5.4, "valence_top_at": "zone-boundary point k = (0, 1, 0)", "conduction_bottom_at": "near k = (0, 1, 0.38)", "valence_spin_splitting_meV": 0, "valence_spin_splitting_coefficient_α_eV_Å": 0, "conduction_spin_splitting_meV": 0, "conduction_spin_splitting_coefficient_α_eV_Å": 0}, "structure": {"cell": {"a": 8.065, "b": 11.863, "c": 8.91}, "sites": [["Na", "4a", 0, 0, 0], ["Sc", "4c", 0, 0.35, 0.25], ["B", "8f", 0, 0.2386, 0.0387], ["B", "8g", 0.2347, 0.4632, 0.25], ["H", "8f", 0, 0.1835, 0.5737], ["H", "8f", 0, 0.3395, 0.0078], ["H", "8g", 0.1411, 0.019, 0.25], ["H", "8g", 0.2345, 0.8618, 0.25], ["H", "16h", 0.1226, 0.2217, 0.1182], ["H", "16h", 0.1486, 0.4826, 0.1394]], "relaxed_in": "r²SCAN", "starting_structure": "a calculated one from the Materials Project"}, "ground_state": {"method": "r²SCAN", "program": "dft", "energy_above_hull_meV_per_atom": 0, "magnetic_order": "none"}, "notes_on_the_results": {"notes": ["Without the coupling, neither edge is a threefold level that lies clear of the other bands, so no split-off energy is given."]}, "run_times": {"this_property": ["r²SCAN+SOC single point with band energies (44 atoms, 36 k-points, with a search for the band edges over many further k-points): 15 s on 16 vCPUs (AMD EPYC)."]}}